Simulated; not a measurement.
{"formula": "TlTaS3", "space_group": "Pnma", "property": "lattice thermal conductivity", "of": {"temperature_K": 300}, "method": {"name": "the phonons' Boltzmann equation with three-phonon, four-phonon and isotope scattering, and wave-like tunnelling between branches, on forces from r²SCAN", "program": "The DFT code, phono3py 4.13 and FourPhonon 1.3, with our own scripts for the force constants", "known_error": "In our tests near 300 K, some in PBEsol, crystals that were too anharmonic for this method or had imaginary modes came out at 0.3 to 4 times the measured value."}, "notes": ["Wavevectors q are in the reciprocal axes of the conventional cell.", "The vibrations are calculated without spin–orbit coupling, which can shift them with such heavy atoms."], "caution": "Some of these results are doubtful; see the notes after them.", "structure": {"cell": {"a": 9.34, "b": 3.519, "c": 14.456}, "sites": [["Tl", "4c", 0.0253, 0.25, 0.1726], ["Ta", "4c", 0.3389, 0.25, 0.9305], ["S", "4c", 0.2461, 0.25, 0.7875], ["S", "4c", 0.3082, 0.25, 0.5], ["S", "4c", 0.479, 0.25, 0.0982]], "relaxed_in": "r²SCAN", "starting_structure": "a measured one from the Crystallography Open Database"}, "values": {"conductivity_W_per_m_K": null}, "ground_state": {"method": "r²SCAN", "program": "dft", "energy_above_hull_meV_per_atom": 0, "magnetic_order": "none"}, "notes_on_the_results": {"notes": ["The conductivity isn't settled, since at 300 K the calculated widths of its phonons are on average 8.7% of their frequencies, and we trust this perturbation theory only up to 8%. The fitted force constants give no imaginary phonon.", "The solution itself came to 0.98 W/(m K), as a mean over directions. That and the figures below may be far off, and count as no values. In our tests, crystals that were too anharmonic mostly came out at 0.4 to 0.9 times their measured conductivities, but CuI at 4 times. The force constants were fitted to the forces in 70 randomly displaced supercells, with Born charges found by perturbation theory with r²SCAN.", "By direction, the solution came to 0.34 W/(m K) along a, 2.27 along b and 0.33 along c.", "The heat capacity is 1.61 MJ/(m³ K). In displacements as large as classical thermal motion's, the cubic forces are 18% of the harmonic ones. The strongest bonds set that figure, which says little of a loosely held atom. Over all the modes, most of which carry little heat, the phonons' widths are on average 8.7% of their frequencies. Four-phonon collisions make 21% of the scattering of those that carry the heat.", "Half of the heat is carried by phonons below 73 cm⁻¹, and nine tenths below 210, in a spectrum that reaches 442 and whose widest gap runs from 357 to 410. Half is carried by free paths of over 3.5 nm, in modes that hold 4.0% of the heat capacity. Half is carried by phonons that are faster than 2.1 km/s, and half by those that live longer than 1.5 ps. These medians follow whichever modes still carry the heat, so more scattering can raise them. Those figures are of the mean over directions. In the worst one, half of the heat is carried by modes that hold 0.11% of the heat capacity, and the carriers' velocities have a median component that way of 1.4 km/s, and their lifetimes a median of 12 ps. In the best, those are 3.3%, 2.4 km/s and 1.4 ps.", "By frequency, in steps of 50 cm⁻¹ from zero, the shares of the heat are 38, 26, 18, 6, 6 and 4%, with 3% above 300. By branch, counted from the lowest at each wavevector, the first 6 carry 11, 7, 6, 0, 2 and 0%, and the other 54 together 73%.", "These are the 8 modes with the largest shares of the heat on this mesh of 357 wavevectors, each with its number of equivalent wavevectors, its frequency, speed and lifetime, and their joint share: branch 1 at q = (0, 1/17, 0), ×2, 3 cm⁻¹, 3.8 km/s, 16 ps, 2.5%; branch 3 at q = (0, 1/17, 0), ×2, 22 cm⁻¹, 3.3 km/s, 15 ps, 1.8%; branch 3 at q = (1/7, 0, 0), ×2, 12 cm⁻¹, 2.2 km/s, 36 ps, 1.6%; branch 1 at q = (1/7, 0, 1/3), ×4, 10 cm⁻¹, 1.4 km/s, 31 ps, 1.6%; branch 1 at q = (1/7, 1/17, 1/3), ×8, 11 cm⁻¹, 1.6 km/s, 13 ps, 1.4%; branch 2 at q = (0, 1/17, 0), ×2, 9 cm⁻¹, 1.5 km/s, 53 ps, 1.4%; branch 1 at q = (1/7, 1/17, 0), ×4, 10 cm⁻¹, 1.9 km/s, 17 ps, 1.1%; branch 3 at q = (0, 0, 1/3), ×2, 18 cm⁻¹, 2.2 km/s, 13 ps, 1.0%. The modes nearest Γ also stand for the longer waves that the mesh misses, so their shares, and those of the lowest frequencies, depend on the mesh. The four-phonon rates are sampled at random, so the lifetime and share of a mode that is scattered mostly that way can be far off.", "It would be 29% higher without four-phonon scattering, 1% higher with one isotope of each element, and 2% lower by relaxation times, which treat every collision as resisting the flow. Tunnelling between modes gives 24% of it, or 0.23 W/(m K), which is left out of the shares of the heat above. Our own correction for the longest sound waves, which phono3py's mesh samples poorly, gives 5% of the conductivity. In grains of 100 nm, whose walls scatter every phonon, it is 0.91 W/(m K), or 93% as much. That includes 0.23 W/(m K) of tunnelling, which was calculated again with the walls' scattering added to the modes' widths. Of the heat in those grains, tunnelling aside, half is carried below 78 cm⁻¹ and nine tenths below 218, and the lowest three branches carry 19%. With tunnelling, the conductivity within such a grain is 0.30 W/(m K) along a, 2.15 along b and 0.28 along c. Tunnelling isn't calculated again for the mean values without four-phonon scattering and with one isotope of each element, but is held at 0.23 W/(m K).", "By the fitted force constants, the lowest optical mode at Γ is 23 cm⁻¹, moving the atoms mostly along b, with 78% of its kinetic energy on Ta and 17% on Tl; and the lowest mode of the waves that double the cell, at q = (0, 0, 1/2), is 16 cm⁻¹, moving the atoms mostly along b, with 45% of its kinetic energy on Ta, 41% on Tl and 15% on S. Under 40 cm⁻¹ the fit can be off by tens of cm⁻¹, and can hide a weak instability. A mode can be low because its atoms are heavy, so these shares needn't show which atom is held most loosely.", "At 300 K its phonons are strongly damped. Heat then also shifts their frequencies, which is left out, and can change the value by a third or more.", "A separate calculation of its harmonic spectrum, by frozen waves, found no imaginary mode at its own wavevectors.", "The remaining notes are on the crystal's structure and ground state.", "Without spin–orbit coupling, a narrow gap in r²SCAN of a compound of Sb, Te, Hg or Tl can be too wide as well as too narrow."]}, "run_times": {"this_property": ["Drawing of randomly displaced supercells: 2 s on 4 vCPUs (AMD EPYC).", "r²SCAN single point, 74 runs: from 10 s (60 atoms, 5 k-points) to 63 s (100 atoms, 12 k-points) on 16 vCPUs (AMD EPYC), summing to 26 min.", "r²SCAN DFPT permittivity and Born charges with their ground state (20 atoms, 84 k-points, 384-point k-mesh for the density and further k-points of its own for the field's response): 3.4 min on 16 vCPUs (AMD EPYC).", "phono3py and FourPhonon, phonon Boltzmann transport with three-phonon scattering and randomly sampled four-phonon processes, after a fit of force constants to given forces (20 atoms, 357 three-phonon q-points): 5.7 min on 16 vCPUs (AMD EPYC).", "Together these used 9.3 vCPU-hours."]}}